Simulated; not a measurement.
{"material": "amorphous Hf₅₇Al₂₄Mg₁₉ oxide", "nominal_atomic_percent": {"Al": 8.92, "Hf": 21.19, "Mg": 7.06, "O": 62.83}, "how_its_cells_were_made": "The learned potential PET-MAD-S 1.6 cooled 6 melts of about 100 atoms (starting temperature 3900 to 4400 K) at 87 to 97 K/ps, with its pressure corrected to DFT's, to 45% of their starting temperature, and then to 300 K in a few ps. VASP, in r²SCAN+rVV10 without spin, then relaxed each glass's atoms and volume at 0 K. Springs kept the hot anions from pairing. So fast a quench leaves more disorder than a real glass has, and the composition may really crystallise or unmix.", "cell": "Number 1 of 6. One cell's values scatter about the glass's.", "atoms_in_the_cell": {"Al": 8, "Hf": 21, "Mg": 7, "O": 61}, "structure": {"method": "A learned potential's quench, last relaxed in r²SCAN+rVV10 by our DFT code.", "cubic_cell_side_angstrom": 10.473, "positions_angstrom": {"Al": [[7.2, 2.24, 9.73], [0.81, 6.23, 8.6], [1.29, 9.15, 8.12], [3.86, 3.94, 0.51], [4.27, 1.93, 4.21], [8.44, 1.45, 1.94], [0.38, 4.96, 6.01], [4.58, 3.75, 8.39]], "Hf": [[0.51, 10.47, 0.27], [0.25, 2.99, 8.34], [8.6, 2.6, 5.23], [4.07, 7.68, 2.93], [7.58, 4.55, 7.8], [4.05, 9.53, 5.76], [2.39, 10.45, 2.8], [8.91, 7.62, 9.5], [8.87, 7.85, 6.23], [3.99, 6.67, 8.31], [3.57, 0.97, 8.64], [9.32, 4.57, 0.38], [1.54, 1.24, 5.73], [9.01, 0.21, 7.76], [3.06, 4.57, 3.78], [5.37, 0.28, 1.39], [7.65, 7.85, 2.41], [9.26, 5.35, 3.49], [7.05, 10.09, 4.56], [6.19, 4.91, 2.94], [5.9, 6.81, 5.66]], "Mg": [[0.98, 3.14, 1.55], [6.13, 9.41, 8.8], [6.27, 6.29, 0.17], [0.84, 6.92, 1.55], [1.48, 7.14, 4.48], [10.08, 9.51, 3.06], [6.11, 1.45, 6.89]], "O": [[9.45, 4.16, 7.01], [6.21, 3.54, 9.05], [8.63, 3.27, 9.31], [1.88, 2.01, 7.69], [4.68, 5.94, 4.14], [4.43, 2.37, 7.33], [2.76, 3.92, 1.87], [5.3, 8.59, 4.33], [3.84, 2.57, 9.87], [8.14, 1.28, 3.68], [7.9, 0.64, 6.12], [9.64, 7.4, 2.54], [0.63, 3.73, 10.12], [6.76, 9.73, 2.49], [2.05, 7.49, 8.37], [10.22, 3.87, 4.65], [4.89, 10.25, 7.46], [7.3, 6.5, 4.02], [0.14, 5.0, 2.07], [8.04, 8.85, 8.19], [1.23, 4.83, 7.65], [10.12, 1.12, 9.18], [0.05, 6.34, 10.23], [9.86, 6.85, 7.78], [8.69, 8.9, 4.3], [10.1, 6.49, 5.14], [7.94, 5.74, 9.55], [10.44, 8.94, 9.48], [10.3, 9.29, 6.88], [5.4, 4.55, 1.13], [3.71, 5.03, 9.49], [7.24, 0.88, 8.64], [9.33, 0.01, 1.48], [5.76, 6.97, 1.99], [5.19, 5.27, 7.32], [7.12, 3.12, 6.44], [10.11, 1.7, 6.51], [2.59, 2.79, 4.68], [1.94, 5.42, 5.2], [4.93, 3.53, 3.82], [2.1, 10.22, 9.37], [1.17, 9.09, 1.76], [2.7, 8.61, 4.25], [4.96, 0.07, 9.99], [1.57, 1.24, 1.45], [3.92, 9.32, 1.83], [5.34, 7.55, 9.3], [4.14, 1.32, 2.5], [7.96, 5.48, 1.75], [6.91, 8.56, 6.04], [7.77, 3.96, 3.86], [7.6, 8.06, 0.43], [0.74, 0.32, 4.07], [3.19, 0.52, 4.66], [2.43, 6.49, 2.73], [7.58, 6.22, 6.65], [2.3, 10.02, 6.81], [4.22, 7.62, 6.53], [9.37, 2.86, 1.52], [6.96, 1.65, 0.92], [5.5, 0.87, 5.03]]}}, "density": {"method": "The volume that VASP's r²SCAN+rVV10 gave after the learned potential's quench.", "known_error": "It was 4% from the measured density (root mean square) in 45 oxide glasses and dense films.", "g_per_cm3": 7.39}, "thermal_conductivity": {"method": "Calculated by the harmonic theory of Allen and Feldman, in r²SCAN+rVV10 without spin, by our plane-wave PAW DFT code. That relaxed the cell's atoms again at its volume, to 0.003 eV/Å, and found its force constants by perturbation theory, at 500 eV and Γ. They were interpolated to 4×4×4 wavevectors, with the long-ranged forces of the Born charges. A mode's diffusivity sums its couplings to the others by the heat flux, and we gave that sum's delta function a Gaussian's standard deviation of 1.3 meV, which is four spacings of the lower half of the modes. The modes have Bose–Einstein statistics, and the structure is frozen at every temperature. Anharmonicity, the long free paths of sound waves, any electrons' heat and a film's interfaces are left out.", "known_error": "It usually reads low, and it failed its check on films. For about 55 bulk oxide glasses at room temperature, it gave a median 0.8 of the measured value, and 0.65 to 1.1 for eight in ten. About a quarter of those were measured as diffusivities, which we multiplied by our own heat capacities. For 19 oxide and nitride films the median was 0.8 too, but that range was 0.5 to 1.6, and it predicted the changes between one laboratory's films no better than assuming none. In–Zn and In–Ga–Zn oxides read 0.45 to 0.75, and no oxide of Hf or Zr could be checked. Other temperatures are nearly unchecked, and the cold values can be much lower still, as Si₃N₄'s was at 100 K.", "at_300_k_w_per_m_k": 0.855, "along_x_y_and_z_at_300_k_w_per_m_k": [0.805, 0.876, 0.882], "by_temperature_w_per_m_k": {"100 K": 0.377, "150 K": 0.547, "200 K": 0.682, "250 K": 0.782, "300 K": 0.855, "400 K": 0.946, "500 K": 0.998, "600 K": 1.03}}, "dielectric_response": {"method": "Perturbation theory in r²SCAN+rVV10 by our DFT code, on a shifted 2×2×2 mesh, with the ions' part from the harmonic modes at Γ. One soft mode can dominate that part in a cell.", "known_error": "These weren't themselves checked against measurements. In 356 oxide cells both constants were a median 2% above those of a method in VASP, whose static constant erred by about 25% against measured oxides. That one was 1.6 to 1.8 times too high for five of nine films with much La or Zr, and only 0.4 to 0.6 of the four highest measured constants, those of Nb₂O₅, SrTa₂O₆, LaLuO₃ and a bismuth borate.", "electronic_dielectric_constant": 3.79, "static_dielectric_constant": 14.2, "mean_born_charges_e": {"Al": 2.98, "Hf": 4.74, "Mg": 2.15, "O": -2.27}}, "run_times": ["r²SCAN+rVV10 relaxation, perturbation theory with a field and Allen–Feldman sums in our DFT code (97 atoms): 749 s on 16 vCPUs (AMD EPYC)."]}